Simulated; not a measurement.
{"formula": "BaCuSnP", "space_group": "P4/nmm", "property": "orbital make-up of the electronic states", "method": {"name": "r²SCAN+rVV10, with Löwdin's projections of the states", "program": "our DFT code", "known_error": "In our tests on 61 crystals, our DFT code and VASP agreed within 0.05 eV on a centre and 1 point on a share nine times in ten, but another choice of orbitals often changes a share by 10 to 60% of itself, and typically moves a centre by 0.1 eV, or by 0.3 for an early metal's d and 0.7 for a metal's p."}, "notes": ["Our DFT code projects the states on free atoms' orbitals, made orthogonal by Löwdin's method, and our own script averages over energy, so counts and shares are approximate.", "A shell's centre is the mean energy of the middle 80% of its filled states, over all its element's atoms, and its marks are the means around their 10% and 90% points. Its count includes its share of the bonds, so a formally empty shell has one too.", "Energies are from the Fermi level, and states are counted down to −12 eV, or −17 for Ba 5p, Sn 5s, Sn 5p and P 3p. A shell may have gaps between its marks, so its centre is a mean and needn't be a level. Weight in a distant band can pull a mark far out, and the centre too.", "Densities of states are of both spins, and are converged to about 5%, except beside narrow peaks and in dips. Those at the Fermi level are averaged over about 0.1 eV, so beside a steep edge they take in its tail.", "The rest of the states lies in shells that aren't named, such as most elements' outer s, or in no orbital, as between the atoms. Most metals' empty p shells aren't projected on, so their neighbours' counts and shares take in part of that weight.", "The empty d shell of Ba is projected on for the shares, and not for the counts.", "The d shell of Ba is wide enough to take in part of the neighbours' states, so its weight at the Fermi level can be too high.", "These states are calculated without spin–orbit coupling, which would split Ba 5p and Sn 5p."], "structure": {"origin_choice": 2, "cell": {"a": 4.132, "c": 11.789}, "sites": [["Ba", "2c", 0.25, 0.25, 0.2254], ["Cu", "2a", 0.75, 0.25, 0], ["Sn", "2b", 0.75, 0.25, 0.5], ["P", "2c", 0.25, 0.25, 0.8985]], "relaxed_in": "r²SCAN+rVV10", "starting_structure": "a calculated one from the Alexandria database"}, "values": {"filled_shells": {"Ba 5p": {"electrons_per_atom": 6.0, "centre_eV": -13.51, "lower_mark_eV": -13.9, "upper_mark_eV": -12.6}, "Cu 3d": {"electrons_per_atom": 9.7, "centre_eV": -3.17, "lower_mark_eV": -4.3, "upper_mark_eV": -1.7}, "Sn 5s": {"electrons_per_atom": 1.5, "centre_eV": -7.02, "lower_mark_eV": -9.7, "upper_mark_eV": -2.7}, "Sn 5p": {"electrons_per_atom": 2.9, "centre_eV": -2.44, "lower_mark_eV": null, "upper_mark_eV": -0.3}, "P 3p": {"electrons_per_atom": 4.5, "centre_eV": -2.91, "lower_mark_eV": -5.2, "upper_mark_eV": -0.5}}, "states_at_the_fermi_level_per_eV_per_atom": 0.59, "mean_states_per_eV_per_atom_in_ranges_from_the_fermi_level": {"−1.5 to 0 eV": 0.61, "−0.3 to 0 eV": 0.6, "0 to 0.3 eV": 0.54, "0 to 1.5 eV": 0.3}, "shares_at_the_fermi_level_percent": {"P 3p": 32, "Sn 5p": 28, "Ba 5d": 18, "Cu 3d": 13, "Sn 5s": 2, "the rest": 7}, "states_at_the_fermi_level_per_eV_per_atom_of_its_element": {"Ba 5d": 0.41, "Cu 3d": 0.31, "Sn 5s": 0.035, "Sn 5p": 0.67, "P 3p": 0.76}}, "ground_state": {"method": "r²SCAN+rVV10", "program": "our DFT code", "energy_above_hull_meV_per_atom": 83, "magnetic_order": "none"}, "notes_on_the_results": {"notes": ["Part of Sn 5p lies far down, among the s bands, which pull its lower mark down to −7.6 eV, so that isn't given as a value.", "Within 1.5 eV of the Fermi level the density of states, per eV and atom and averaged over about 0.1 eV, is highest (0.72) at −0.65 eV. Within 1.5 eV of the Fermi level it is lowest (0.15) at +1.35 eV."]}, "run_times": {"this_property": ["Our DFT code, r²SCAN+rVV10 single point with density of states, 2 runs (8 atoms, 243 k-points, 1,536-point k-mesh for the density of states): 19 to 23 s each on 16 vCPUs (AMD EPYC).", "Of these, the runs added for the analysis of the shells (methods run: r²SCAN+rVV10) used 5.1 vCPU-minutes.", "Of these, the runs added for the analysis of the Fermi level (methods run: r²SCAN+rVV10) used 6.1 vCPU-minutes.", "A calculation may also rest on runs that weren't added for it."]}}